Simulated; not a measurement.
{"formula": "CuRh2O4", "space_group": "I4_1/amd", "property": "band gap", "method": {"name": "HSE06, without phonons or spin–orbit coupling", "program": "dft", "known_error": "In our tests on nine magnetic oxides of copper, HSE06's gap was always wider than the measured one, by 1.4 eV on average."}, "notes": ["The least direct gap is taken within one spin.", "HSE06's band edges were sought on its k-mesh, at points where the ground state's bands lie at or near their edges, and where its own levels pointed to a narrower gap. So a place that symmetry doesn't fix is usually taken from those bands, and is only rough.", "Coordinates of k are in the reciprocal axes of the conventional cell.", "The remaining notes are on the crystal's structure and ground state.", "A real form can lie above another if it is made at high pressure or temperature. DFT can also misrank two forms, as r²SCAN puts rutile above anatase, and hcp Co above bcc.", "r²SCAN binds monovalent Cu in oxides too weakly against divalent Cu and the metal, by about 0.1 eV for each Cu atom in our test against measurement. So it makes Cu₂O unstable against CuO and Cu, though the real one is stable.", "Without a U, r²SCAN can turn an insulating oxide or halide with moments into a metal.", "r²SCAN can give a metal moments that are too large, or that the real one lacks, and can choose the wrong order."], "caution": "Some of these results are doubtful; see the notes after them.", "values": {"band_gap_eV": 1.18, "gap_type": "indirect", "valence_top_at": "near k = (0, 0, 0.98)", "conduction_bottom_at": "Γ", "least_direct_gap_eV": 1.29, "least_direct_gap_at": "Γ", "sizes_of_the_largest_moments_within_atomic_spheres_μB": {"Cu": 0.72}}, "measured": ["Measured: ordered moment 0.56 μB (tetragonally distorted spinel, powder, for Cu, 4 K, neutron scattering)."], "structure": {"origin_choice": 2, "cell": {"a": 6.155, "c": 8.045}, "sites": [["Cu", "4a", 0, 0.75, 0.125], ["Rh", "8d", 0, 0, 0.5], ["O", "16h", 0, 0.0326, 0.2473]], "relaxed_in": "r²SCAN", "starting_structure": "a calculated one from the Materials Project"}, "ground_state": {"method": "r²SCAN", "program": "dft", "energy_above_hull_meV_per_atom": 19, "band_gap_eV": 0.0, "magnetic_order": "ferromagnetic"}, "notes_on_the_results": {"notes": ["Both edges belong to the minority spin.", "HSE06 can hold up moments and open a false gap in a compound of a 4d or 5d metal that is really a metal, as many ruthenates and molybdates are.", "The structure was relaxed as a metal's, since r²SCAN leaves it no gap.", "The remaining notes are on the crystal's structure and ground state.", "The crystal's relaxation began in space group Fd-3m with 14 atoms in the primitive cell, and didn't keep that symmetry.", "The crystal lies 19 meV per atom above another structure of this formula, one built by analogy with a form of NaRh₂O₄, in space group Pnma."]}, "run_times": {"this_property": ["HSE06 single point with band energies, 2 runs (14 atoms, 5×5×5 k-mesh, spin-polarised): 75 s (bands at 11 k-points) and 85 s (bands at 3 k-points) on 16 vCPUs (AMD EPYC)."]}}